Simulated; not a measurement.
{"formula": "Pb2InGeS5", "space_group": "Cmc2_1", "property": "relaxed structure and formation energy", "method": {"name": "r²SCAN", "program": "dft", "known_error": "On compounds other than oxides and halides in our tests, it missed measured formation enthalpies by 0.06 eV per atom and volumes by 1.6% on average. Its competing phases and elements may have used any of our builds. Put on one zero, their energies agreed within 0.13 meV per atom in nine of ten, but about one magnetic run in fifty ended in another state."}, "notes": ["A learned potential took the relaxation's first steps, and DFT finished it. No distortion of lower symmetry was looked for, except any that an order of spins or orbitals brings, so the crystal may be unstable against one.", "The hull is built from a list of measured and predicted phases of these elements, in the same method. Most of those were relaxed by a learned potential and then loosely by DFT, which in a few left the potential's cell as it was.", "Without spin–orbit coupling, which lowers free atoms of Tl, Pb, Bi and Po, the cohesive energy is too high.", "The states at the Fermi level are averaged over about 0.1 eV.", "A label such as Pb1 counts that element's sites, in the structure's order.", "Our list of phases has no other structure of this formula, so none was compared."], "structure": {"cell": {"a": 4.125, "b": 17.227, "c": 12.044}, "sites": [["Pb", "4a", 0, 0.1197, 0], ["Pb", "4a", 0, 0.1331, 0.3517], ["In", "4a", 0, 0.2037, 0.6993], ["Ge", "4a", 0, 0.4414, 0.1076], ["S", "4a", 0, 0.0444, 0.6936], ["S", "4a", 0, 0.2969, 0.341], ["S", "4a", 0, 0.3144, 0.0478], ["S", "4a", 0, 0.3512, 0.6869], ["S", "4a", 0, 0.4932, 0.4483]], "relaxed_in": "r²SCAN", "before_relaxation": {"source": "a calculated one from the Alexandria database", "space_group": "Cmc2_1", "cell": {"a": 4.127, "b": 17.414, "c": 12.163}, "sites": [["Pb", "4a", 0, 0.1204, 0], ["Pb", "4a", 0, 0.1331, 0.3518], ["In", "4a", 0, 0.2044, 0.6998], ["Ge", "4a", 0, 0.4421, 0.1081], ["S", "4a", 0, 0.0438, 0.6958], ["S", "4a", 0, 0.2966, 0.3421], ["S", "4a", 0, 0.3156, 0.0477], ["S", "4a", 0, 0.3517, 0.6861], ["S", "4a", 0, 0.4929, 0.4487]]}}, "values": {"formation_energy_eV_per_atom": -0.573, "energy_above_hull_meV_per_atom": 60, "cohesive_energy_eV_per_atom": 3.54, "band_gap_eV": 0.0, "states_at_fermi_level_per_eV_per_atom": 0.12, "unenhanced_sommerfeld_coefficient_mJ_per_K2_per_mol_of_atoms": 0.29, "density_g_per_cm3": 5.91, "volume_Å3_per_atom": 23.78, "magnetic_order": "none", "formation_energy_with_spin_orbit_eV_per_atom": -0.519, "band_gap_with_spin_orbit_eV": 0.0, "states_at_fermi_level_with_spin_orbit_per_eV_per_atom": 0.17, "dimensions_of_bonding": 3, "is_polar": true, "nearest_neighbours_Å": {"Ge–S": 2.23, "In–S": 2.55, "Pb–S": 2.82}, "neighbours": {"Pb1": "7 S at 2.90 to 3.40 Å [1 more S at 3.66 Å]", "Pb2": "7 S (3 at 2.82 to 2.88 and 4 at 3.26 to 3.38 Å) [1 more S at 3.60 Å]", "In": "6 S at 2.55 to 2.77 Å [InS₆ octahedron, angles 81 to 101°]", "Ge": "4 S (1 at 2.23, 1 at 2.30 and 2 at 2.32 Å) [GeS₄ tetrahedron, angles 102 to 125°]", "S1": "2 Ge at 2.32 Å (125° apart) and 1 In at 2.75 Å", "S2": "2 In at 2.68 Å and 3 Pb (1 at 2.82 and 2 at 3.16 Å)", "S3": "1 Ge at 2.30 Å, 2 In at 2.77 Å and 3 Pb (2 at 3.26 and 1 at 3.40 Å)", "S4": "1 In at 2.55 Å and 4 Pb (2 at 2.88 and 2 at 3.09 Å)", "S5": "1 Ge at 2.23 Å and 4 Pb (2 at 2.90 and 2 at 3.38 Å)"}, "shortest_distances_of_other_pairs_Å": {"In–Ge": 3.42, "Pb–In": 3.9, "Pb–Ge": 3.92}, "lowest_mixture_of_other_formulas": [{"formula": "Pb2GeS4", "space_group": "P2_1/c", "share_of_atoms": 0.583, "formation_energy_eV_per_atom": -0.587, "structure_is_from": "the Materials Project"}, {"formula": "PbIn2S4", "space_group": "Pnma", "share_of_atoms": 0.389, "formation_energy_eV_per_atom": -0.747, "structure_is_from": "the Materials Project"}, {"formula": "Ge", "share_of_atoms": 0.028}], "energy_above_that_mixture_meV_per_atom": 60}, "notes_on_the_results": {"notes": ["The values with spin–orbit coupling rest on a further run, with no atom moved. All the others leave it out. In our tests on four compounds of Pb, formation energies lay 0.12 eV per atom below measured enthalpies on average without the coupling, and 0.03 below with it. The coupling's change in the states at the Fermi level is only rough, above all near a band's edge, since its tetrahedra aren't corrected for the bands' curvature. The states vary steeply with energy near the Fermi level, so their average can be far from the density at that level itself.", "Through its 7 S, Pb1 shares faces with 2 Pb, edges with 4 Pb and 3 In, and corners with 4 Pb, 2 In and 3 Ge. Through its 7 S, Pb2 shares faces with 2 Pb, edges with 4 Pb, 3 In and 2 Ge, and corners with 4 Pb and 2 In. Through its 6 S, In shares edges with 6 Pb, 2 In and 2 Ge, and corners with 4 Pb. Through its 4 S, Ge shares edges with 2 Pb and 2 In, and corners with 3 Pb and 2 Ge (Ge–S–Ge 125°).", "The formation energy is relative to fcc Pb, tetragonal In, diamond Ge and orthorhombic S₈.", "No moments survive from a start with parallel spins."]}, "run_times": {"relaxation_and_ground_state": ["The learned potential PET-MAD, first guess at the structure, which DFT may not use (18 atoms): 10 s on 4 vCPUs (Intel Xeon).", "r²SCAN single point, 2 runs (18 atoms): 35 s (80 k-points, light settings) and 64 s (24 k-points, spin-polarised) on 4 vCPUs (Intel Xeon).", "r²SCAN single point (18 atoms, 80 k-points, spin-polarised, light settings): 17 s on 16 vCPUs (Intel Xeon).", "r²SCAN relaxation, 2 runs (18 atoms): 27 s (120 k-points, 9 steps) and 47 s (192 k-points, 7 steps) on 16 vCPUs.", "r²SCAN single point with band energies (18 atoms, 120 k-points, bands at 122 k-points): 58 s on 16 vCPUs (Intel Xeon).", "r²SCAN single point with density of states (18 atoms, 81 k-points, 648-point k-mesh for the density of states): 32 s on 16 vCPUs (Intel Xeon).", "r²SCAN+SOC single point with density of states (18 atoms, 81 k-points, 648-point k-mesh for the density of states): 2.5 min on 16 vCPUs (Intel Xeon).", "Together these used 96 vCPU-minutes."]}}